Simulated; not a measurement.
{"formula": "Cu2PuS3", "space_group": "P2_1/m", "property": "band gap", "method": {"name": "HSE06, without phonons or spin–orbit coupling", "program": "dft", "known_error": "We have no test on such magnets, and in our tests on four magnetic dioxides of actinides HSE06 missed the measured gap by 0.3 eV on average."}, "notes": ["The least direct gap is taken within one spin.", "HSE06's band edges were sought on its k-mesh, at points where the ground state's bands lie at or near their edges, and where its own levels pointed to a narrower gap. So a place that symmetry doesn't fix is usually taken from those bands, and is only rough.", "HSE06 with spin–orbit coupling isn't set up here for magnets.", "Spin–orbit coupling, which is left out, splits a partly filled f shell, and may change this gap markedly.", "Coordinates of k are in the reciprocal axes of the conventional cell.", "The remaining notes are on the crystal's structure and ground state.", "A partly filled 5f shell has several states in r²SCAN, and a calculation can end in one that is up to 0.1 eV per atom above the lowest, with another gap and another ranking of the magnetic orders.", "r²SCAN puts the filled 5f levels of plutonium too high and the empty ones too low, which can close a gap, and then makes its magnetic order unreliable.", "r²SCAN+rVV10 can give a metal moments that are too large, or that the real one lacks, and can choose the wrong order."], "caution": "The crystal's structure or ground state is in some doubt; see the notes after the results.", "values": {"band_gap_eV": 0.2, "gap_type": "indirect", "valence_top_at": "Γ", "conduction_bottom_at": "near k = (0, 0.41, 0)", "least_direct_gap_eV": 0.39, "least_direct_gap_at": "near k = (0.41, 0, −0.11)", "band_gap_with_spin_orbit_eV": null}, "structure": {"cell": {"a": 6.401, "b": 3.857, "c": 9.376, "beta": 97.53}, "sites": [["Cu", "2e", 0.1037, 0.25, 0.0759], ["Cu", "2e", 0.7449, 0.25, 0.3344], ["Pu", "2e", 0.6646, 0.25, 0.6757], ["S", "2e", 0.0406, 0.25, 0.8294], ["S", "2e", 0.2562, 0.25, 0.5251], ["S", "2e", 0.4593, 0.25, 0.1602]], "relaxed_in": "r²SCAN+rVV10", "starting_structure": "a calculated one from the Alexandria database"}, "ground_state": {"method": "r²SCAN+rVV10", "program": "dft", "energy_above_hull_meV_per_atom": 110, "band_gap_eV": 0.0, "band_gap_with_spin_orbit_eV": 0.0, "magnetic_order": "ferromagnetic", "kind_of_order_is_decided_in_this_method": false}, "notes_on_the_results": {"notes": ["Both edges belong to the majority spin.", "The remaining notes are on the crystal's structure and ground state.", "The ground state's moments on plutonium are the spins alone, without the orbital moments that spin–orbit coupling brings. The real moments on plutonium, and their order, may be quite different, or they may vanish.", "The magnetic order is undecided, since the lowest states are too close to rank with confidence."]}, "run_times": {"this_property": ["HSE06 single point with band energies, 3 runs (12 atoms, 72 k-points, spin-polarised): from 21 min (bands at 9 k-points) to 27 min (bands at 10 k-points) on 16 vCPUs, summing to 75 min.", "PBEsol+U single point, 2 runs (12 atoms, 12 k-points, spin-polarised): 7 to 15 s each on 4 vCPUs (AMD EPYC).", "PBEsol+U search for the lowest filling of the orbitals (12 atoms, 12 k-points, spin-polarised, light settings): 97 s on 4 vCPUs (AMD EPYC).", "HSE06 single point with band energies, with its SCF unconverged, 2 runs (12 atoms, 72 k-points, bands at 9 k-points, spin-polarised): 4.5 to 10 min each on 16 vCPUs (Intel Xeon).", "Together these used 24 vCPU-hours."]}}